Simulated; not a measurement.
{"material": "amorphous SiO₂/largely crystalline HfO₂ with an oxide layer of 75% Mo and 25% Ta", "family": "dipole layers between amorphous silica and largely crystalline hafnia", "design": {"dopant": "Ta", "codopant": "Mo", "share": 75}, "added_cations_1e14_per_cm2": {"Mo": 5.44, "Ta": 1.81}, "method": "Learned potentials made this structure. NEP89 quenched the two films, and PET-MAD relaxed them, and then, with every mass set to 25 u, melted the middle of the stack at 5000 K, held it at 3200 K for 4.5 ps, cooled it to 1400 K in 9 ps and then to 100 K, and relaxed it. r²SCAN at 500 eV (PAW, Γ point, dipole correction) then relaxed it for up to 12 steps, towards 0.12 eV/Å. Atoms tagged 0 stayed where the potentials put them, and those tagged 2 moved as one body. The undoped stacks' and crystalline oxides' values were calculated beforehand in the DFT code, with the same PAW files. A threshold shift is the vacuum step of a blank, which is the same stack with a layer of HfO₂, less this stack's.", "check_against_measurements": "This method missed its check: for six elements, differences between mean shifts were 0.32 V off, where 0.25 was allowed and predicting no change gives 0.44. That supports a large change's direction, and not its size. The other quantities are unchecked. No measured shift was compared for Mo.", "limits": "There is no silicon channel, gate metal or fixed charge, and the layer was put at the interface by hand. The potentials have no explicit long-range electrostatics. PET-MAD's energies favour large dipoles more than r²SCAN's do, so it probably exaggerates differences between layers. The slab's free faces can set its gap. The melt's height is fixed by an assumed volume for each oxide, which the added thickness mostly repeats.", "note": "This is one small glass. Its step scatters from glass to glass by 0.6 to 1.2 V, depending on the layer, so only the mean of many is a prediction. A state's shares are as the DFT code divides it among the atoms, and another division would give other shares.", "zero_of_the_shifts": "The blank only adds HfO₂ to HfO₂, which should shift nothing, yet its vacuum step lies 0.26 ± 0.05 V from that of the stack with no layer, for an unknown cause. So the zero of these shifts is unsure by about that much, and those from the blank were mostly more negative than the measured ones.", "threshold_shift_of_all_cells_V": {"mean": -0.42, "standard_error": 0.08, "cells": 127, "mean_from_the_stack_with_no_layer": -0.156}, "r2SCAN": {"vacuum_step_hafnia_less_silica_eV": 0.23, "slab_gap_eV": 1.502, "highest_filled_state_shares": {"O": 0.95, "Si": 0.0, "Hf": 0.05, "Mo": 0.0, "Ta": 0.0}, "lowest_empty_state_shares": {"O": 0.4, "Si": 0.0, "Hf": 0.01, "Mo": 0.6, "Ta": 0.0}, "threshold_shift_V": -1.613, "largest_force_left_eV_per_angstrom": 0.339, "dopants": {"Mo": {"effective_coordination_number": 3.7, "oxygen_bond_angstrom": 1.767, "share_of_its_oxygens_on_Si": 0.22, "share_of_its_oxygens_on_Hf": 0.26}, "Ta": {"effective_coordination_number": 5.65, "oxygen_bond_angstrom": 1.99, "share_of_its_oxygens_on_Si": 0.0, "share_of_its_oxygens_on_Hf": 0.91}}, "Si_O_Si_bridges": 45, "oxygens_on_one_Si": 6, "O_O_bonds": 0}, "structure_from_the_learned_potentials": {"cell_angstrom": [10.5, 10.5, 31.0], "elements": "O O O O O O O O Si O Si O O O Si O Si O O Si O Si O O Si Si Si O O O Si O O O Si O Si O O O Si O O O O O O O O Si Si Si Si O Si O O O O Si O O Si O Si O Si O O O Si Si Hf O O Hf Hf O O O O Hf O O O O O Hf O Hf O O O O Hf O O Hf O Hf O Hf O O O O O O Hf O O O O Hf Hf Hf O Hf O O Hf O O O Hf O Hf O O O Hf Hf O O Hf O Hf O O O Hf O Hf O O Mo Mo O O O O O O O O O Ta O O O O O O O Mo Mo O Mo Mo O O O O O Ta", "tags": "0010101011011011001010000001111001010101011010001010001011110011101010112121222212122121111211212112121222112222121121221121221221221121111212111111111111111111111111111111111", "positions_angstrom": [[5.346, 7.885, 5.744], [6.791, 5.822, 6.144], [0.365, 6.582, 11.788], [0.037, 2.566, 6.96], [4.61, 5.552, 11.093], [3.437, 4.273, 8.378], [8.444, 8.886, 16.32], [1.665, 0.792, 5.991], [3.11, 9.55, 10.867], [7.743, 1.656, 10.804], [1.586, 2.216, 6.754], [7.146, 5.015, 10.027], [1.983, 10.354, 9.972], [2.336, 8.826, 7.49], [8.274, 0.628, 9.622], [1.717, 3.288, 10.195], [7.77, 0.373, 6.592], [4.191, 5.452, 6.12], [8.532, 2.684, 16.196], [1.474, 7.513, 7.966], [5.57, 2.123, 12.276], [8.383, 5.905, 6.414], [7.542, 0.557, 8.188], [5.347, 9.317, 7.94], [9.937, 8.491, 6.204], [5.214, 8.133, 9.055], [2.143, 9.734, 6.129], [0.586, 3.892, 12.345], [7.879, 2.137, 13.524], [3.971, 8.623, 9.911], [0.49, 0.181, 10.495], [5.153, 6.782, 8.139], [8.458, 3.424, 8.279], [2.912, 2.47, 12.382], [2.932, 2.97, 9.193], [3.981, 0.144, 11.652], [5.375, 6.476, 6.542], [6.499, 5.815, 12.489], [8.534, 5.994, 8.039], [10.451, 9.14, 10.943], [9.028, 3.075, 6.781], [4.476, 7.441, 13.319], [9.763, 4.834, 10.176], [8.937, 9.77, 6.293], [8.96, 5.05, 12.7], [9.098, 7.178, 5.667], [3.725, 9.862, 5.688], [1.899, 6.135, 7.187], [9.907, 0.768, 9.445], [8.52, 4.809, 9.149], [6.176, 6.011, 10.85], [2.922, 4.879, 6.948], [5.168, 9.394, 6.311], [10.449, 7.977, 7.658], [7.734, 5.6, 13.531], [0.84, 8.941, 5.425], [6.223, 7.526, 10.222], [0.645, 1.298, 11.668], [2.544, 5.616, 13.021], [1.45, 2.723, 11.693], [6.382, 10.398, 5.878], [2.355, 1.893, 8.14], [1.016, 7.822, 11.037], [4.132, 2.295, 10.059], [7.053, 1.457, 12.301], [8.192, 1.866, 6.084], [4.158, 1.759, 11.597], [2.261, 3.598, 6.156], [1.5, 7.324, 9.57], [8.988, 4.465, 5.929], [10.209, 5.103, 11.721], [7.551, 2.9, 14.939], [3.913, 2.376, 25.15], [8.552, 5.77, 16.769], [2.624, 4.129, 25.52], [7.964, 9.501, 21.508], [1.248, 4.127, 24.05], [0.126, 9.378, 23.754], [7.905, 5.871, 23.56], [7.9, 9.372, 23.559], [3.98, 0.658, 21.652], [3.91, 9.376, 25.151], [6.948, 2.1, 19.61], [5.379, 5.876, 23.753], [5.064, 7.626, 25.572], [9.522, 0.408, 18.381], [2.652, 9.376, 23.568], [5.569, 4.011, 20.165], [1.635, 5.655, 19.981], [3.02, 5.827, 21.477], [6.96, 10.342, 12.584], [7.87, 7.624, 25.512], [6.69, 0.647, 21.858], [4.05, 4.111, 21.688], [1.247, 7.628, 24.052], [0.215, 7.204, 15.374], [2.619, 0.626, 25.522], [2.886, 9.377, 21.443], [1.447, 7.665, 21.772], [3.916, 5.876, 25.148], [6.939, 9.738, 19.698], [6.499, 4.127, 24.045], [5.113, 10.072, 15.524], [10.31, 7.628, 25.575], [5.066, 4.126, 25.573], [2.622, 7.629, 25.524], [1.98, 7.568, 18.243], [1.554, 4.13, 21.944], [9.158, 9.376, 25.143], [2.656, 5.88, 23.567], [0.128, 2.378, 23.754], [5.374, 9.378, 23.755], [6.634, 3.794, 21.819], [9.16, 2.377, 25.144], [5.358, 0.66, 20.134], [0.22, 0.641, 20.278], [5.062, 0.627, 25.575], [2.898, 2.418, 21.467], [7.868, 0.628, 25.508], [10.309, 0.627, 25.572], [0.634, 7.593, 19.848], [9.477, 3.939, 21.7], [7.871, 4.129, 25.521], [6.727, 7.893, 21.743], [6.492, 0.628, 24.043], [7.902, 2.385, 23.56], [8.404, 9.148, 18.356], [0.131, 5.879, 23.759], [10.313, 4.125, 25.574], [1.397, 2.452, 20.045], [1.245, 0.627, 24.05], [9.16, 5.875, 25.146], [9.503, 2.409, 19.835], [9.69, 6.163, 20.324], [6.494, 7.628, 24.042], [3.992, 7.605, 21.61], [5.537, 7.708, 20.082], [1.479, 0.637, 21.926], [9.773, 7.584, 18.066], [2.654, 2.374, 23.568], [8.129, 2.446, 21.461], [5.376, 2.378, 23.755], [8.435, 2.089, 18.116], [9.258, 0.657, 21.653], [9.485, 8.992, 20.224], [5.458, 0.849, 16.548], [3.299, 7.043, 17.197], [4.649, 0.554, 18.071], [9.991, 4.404, 18.533], [4.332, 2.432, 19.889], [4.724, 5.834, 19.977], [4.392, 9.364, 19.985], [7.337, 7.357, 18.933], [7.14, 0.596, 17.239], [3.146, 7.814, 15.719], [7.343, 4.641, 19.282], [8.63, 5.834, 18.749], [7.357, 4.459, 14.596], [3.217, 5.136, 16.812], [8.052, 9.666, 10.252], [8.258, 7.566, 12.093], [2.269, 8.514, 11.801], [5.546, 4.011, 17.494], [4.688, 4.733, 14.548], [4.211, 5.818, 12.987], [4.431, 3.9, 16.189], [9.529, 9.721, 13.279], [8.426, 9.249, 12.076], [9.122, 7.267, 15.906], [1.513, 9.557, 19.907], [4.811, 7.577, 17.909], [8.027, 6.905, 14.457], [3.752, 2.278, 16.242], [6.04, 2.411, 15.429], [0.235, 4.135, 20.35]]}, "structure_after_r2SCAN": {"cell_angstrom": [10.5, 10.5, 31.0], "elements": "O O O O O O O O Si O Si O O O Si O Si O O Si O Si O O Si Si Si O O O Si O O O Si O Si O O O Si O O O O O O O O Si Si Si Si O Si O O O O Si O O Si O Si O Si O O O Si Si Hf O O Hf Hf O O O O Hf O O O O O Hf O Hf O O O O Hf O O Hf O Hf O Hf O O O O O O Hf O O O O Hf Hf Hf O Hf O O Hf O O O Hf O Hf O O O Hf Hf O O Hf O Hf O O O Hf O Hf O O Mo Mo O O O O O O O O O Ta O O O O O O O Mo Mo O Mo Mo O O O O O Ta", "tags": "0010101011011011001010000001111001010101011010001010001011110011101010112121222212122121111211212112121222112222121121221121221221221121111212111111111111111111111111111111111", "positions_angstrom": [[5.346, 7.885, 5.744], [6.791, 5.822, 6.144], [0.298, 6.593, 11.775], [0.037, 2.566, 6.96], [4.587, 5.592, 10.975], [3.437, 4.273, 8.378], [8.092, 9.025, 16.237], [1.665, 0.792, 5.991], [3.091, 9.536, 10.864], [7.744, 1.608, 10.819], [1.586, 2.216, 6.754], [7.126, 5.004, 9.985], [1.98, 10.339, 9.95], [2.336, 8.826, 7.49], [8.276, 0.607, 9.621], [1.711, 3.295, 10.188], [7.77, 0.373, 6.592], [4.191, 5.452, 6.12], [8.233, 2.696, 16.22], [1.474, 7.513, 7.966], [5.549, 2.108, 12.241], [8.383, 5.905, 6.414], [7.542, 0.557, 8.188], [5.347, 9.317, 7.94], [9.937, 8.491, 6.204], [5.214, 8.133, 9.055], [2.143, 9.734, 6.129], [0.547, 3.883, 12.338], [7.794, 2.054, 13.552], [3.976, 8.616, 9.92], [0.489, 0.163, 10.482], [5.153, 6.782, 8.139], [8.458, 3.424, 8.279], [2.89, 2.479, 12.371], [2.932, 2.97, 9.193], [3.945, 0.138, 11.653], [5.375, 6.476, 6.542], [6.449, 5.799, 12.419], [8.534, 5.994, 8.039], [10.448, 9.125, 10.906], [9.028, 3.075, 6.781], [4.414, 7.448, 13.268], [9.732, 4.826, 10.2], [8.937, 9.77, 6.293], [8.917, 5.056, 12.738], [9.098, 7.178, 5.667], [3.725, 9.862, 5.688], [1.899, 6.135, 7.187], [9.902, 0.751, 9.431], [8.52, 4.809, 9.149], [6.166, 6.012, 10.796], [2.922, 4.879, 6.948], [5.168, 9.394, 6.311], [10.449, 7.977, 7.658], [7.635, 5.572, 13.521], [0.84, 8.941, 5.425], [6.247, 7.537, 10.196], [0.643, 1.29, 11.642], [2.474, 5.667, 12.801], [1.426, 2.726, 11.682], [6.382, 10.398, 5.878], [2.355, 1.893, 8.14], [0.99, 7.808, 11.025], [4.118, 2.282, 10.054], [7.009, 1.403, 12.299], [8.192, 1.866, 6.084], [4.128, 1.749, 11.594], [2.261, 3.598, 6.156], [1.499, 7.302, 9.565], [8.988, 4.465, 5.929], [10.159, 5.106, 11.752], [7.328, 2.846, 14.916], [3.213, 2.401, 25.156], [7.766, 5.979, 16.878], [1.924, 4.154, 25.526], [7.31, 9.561, 21.474], [0.548, 4.153, 24.056], [-0.574, 9.403, 23.759], [7.205, 5.896, 23.565], [7.2, 9.398, 23.564], [3.325, 0.668, 21.596], [3.21, 9.401, 25.156], [6.321, 2.487, 19.591], [4.679, 5.902, 23.758], [4.364, 7.651, 25.577], [9.077, 0.601, 18.373], [1.952, 9.401, 23.573], [4.8, 4.092, 20.313], [0.794, 5.633, 19.933], [2.208, 5.849, 21.459], [6.871, 10.284, 12.516], [7.17, 7.65, 25.517], [6.009, 0.714, 21.858], [3.302, 4.135, 21.757], [0.547, 7.654, 24.057], [-0.196, 7.07, 15.71], [1.919, 0.651, 25.527], [2.322, 9.373, 21.448], [0.786, 7.641, 21.736], [3.216, 5.901, 25.154], [6.569, 10.221, 19.656], [5.799, 4.152, 24.051], [4.776, 10.077, 15.498], [9.61, 7.654, 25.581], [4.366, 4.152, 25.578], [1.922, 7.654, 25.529], [1.411, 7.469, 18.216], [0.788, 4.167, 21.94], [8.458, 9.401, 25.148], [1.956, 5.905, 23.572], [-0.572, 2.403, 23.76], [4.674, 9.403, 23.761], [5.934, 3.83, 21.887], [8.46, 2.402, 25.149], [4.751, 0.712, 20.094], [-0.44, 0.61, 20.344], [4.362, 0.652, 25.58], [2.2, 2.413, 21.461], [7.168, 0.654, 25.513], [9.609, 0.652, 25.577], [0.001, 7.649, 19.802], [8.706, 4.056, 21.745], [7.171, 4.154, 25.526], [6.081, 7.947, 21.653], [5.792, 0.653, 24.048], [7.202, 2.41, 23.565], [7.863, 9.451, 18.273], [-0.569, 5.904, 23.764], [9.613, 4.15, 25.579], [0.724, 2.537, 20.041], [0.545, 0.653, 24.055], [8.46, 5.9, 25.151], [8.888, 2.374, 20.012], [8.949, 6.289, 20.309], [5.794, 7.653, 24.047], [3.328, 7.574, 21.613], [4.855, 7.507, 20.084], [0.845, 0.668, 21.926], [9.133, 7.681, 18.1], [1.954, 2.399, 23.574], [7.425, 2.457, 21.514], [4.676, 2.403, 23.76], [7.938, 2.318, 18.191], [8.603, 0.676, 21.752], [8.92, 9.137, 20.208], [5.053, 0.896, 16.486], [2.767, 7.012, 17.17], [4.23, 0.572, 18.008], [8.7, 4.317, 18.67], [3.666, 2.461, 19.898], [3.685, 5.792, 19.915], [3.952, 9.34, 20.015], [6.695, 7.803, 18.872], [6.731, 0.713, 17.214], [2.649, 7.837, 15.714], [6.182, 5.48, 19.621], [7.754, 6.123, 18.854], [7.187, 4.399, 14.504], [2.987, 5.136, 16.664], [8.047, 9.629, 10.211], [8.245, 7.532, 12.072], [2.246, 8.497, 11.785], [5.468, 4.122, 17.208], [4.53, 4.713, 14.37], [4.14, 5.846, 12.852], [4.251, 3.96, 16.035], [9.465, 9.765, 13.192], [8.364, 9.214, 12.033], [8.666, 7.332, 16.039], [0.961, 9.546, 19.915], [4.246, 7.557, 17.917], [7.817, 6.889, 14.434], [3.543, 2.343, 16.182], [5.783, 2.376, 15.283], [-0.545, 4.149, 20.409]]}, "run_times": ["melt and quench of 2 cells with the learned potential PET-MAD, 64 runs (175 atoms): 2,414 to 6,155 s each on 4 vCPUs (AMD EPYC, Intel Xeon).", "r²SCAN relaxation, 128 runs (175 atoms): 132 to 1,248 s each on 16 vCPUs (AMD EPYC, Intel Xeon).", "HSE06 single point, 4 runs (175 atoms): 655 to 1,782 s each on 16 vCPUs (AMD EPYC, Intel Xeon)."]}